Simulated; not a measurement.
{"formula": "Sr2YGaTe5", "space_group": "Cmc2_1", "property": "vacancy", "of": {"defect": "Ga vacancy", "charge": 0}, "method": {"name": "r²SCAN+rVV10 supercell, relaxed in a fixed cell", "program": "dft", "known_error": "In 25 pure metals the vacancy's energy was 0.3 eV from the measured one on average and up to 1.1 eV off, and five vacancies other than O's in compounds with a gap were 0.2 to 1.1 eV too low; no alloy or metallic compound was checked, and of magnetic compounds only two oxides, whose O vacancies were 0.3 and 0.9 eV too high."}, "notes": ["It is in a supercell of 90 atoms that repeats every 13.7 Å.", "In the compound the chemical potential of Ga is at most its element's, and wherever it is lower, the vacancy costs less by as much.", "This functional tends to spread holes that may really be localised, with a distortion and a deep level, and no starting structure was made to localise a single one.", "Only the neutral defect was calculated, though in a crystal with a gap a charged one may cost less.", "The values leave out spin–orbit coupling.", "The remaining notes are on the crystal's structure and ground state.", "Without spin–orbit coupling, a narrow gap in r²SCAN+rVV10 of a compound of Sb, Te, Hg or Tl can be too wide as well as too narrow.", "With spin–orbit coupling a gap in r²SCAN+rVV10 is usually too narrow, so it needn't be nearer the real one than the gap without."], "values": {"formation_energy_with_its_atom_put_in_its_element_eV": 2.49, "the_same_with_no_atom_moved_eV": 3.29, "element_as": "α-Ga (space group Cmce)", "change_of_net_moment_muB": null}, "structure": {"cell": {"a": 4.355, "b": 19.865, "c": 13.715}, "sites": [["Sr", "4a", 0, 0.1194, 0], ["Sr", "4a", 0, 0.1249, 0.3582], ["Y", "4a", 0, 0.2048, 0.6582], ["Ga", "4a", 0, 0.4404, 0.2521], ["Te", "4a", 0, 0.0438, 0.6399], ["Te", "4a", 0, 0.2937, 0.0055], ["Te", "4a", 0, 0.3134, 0.319], ["Te", "4a", 0, 0.3555, 0.6774], ["Te", "4a", 0, 0.4981, 0.9167]], "relaxed_in": "r²SCAN+rVV10", "starting_structure": "a calculated one from the Alexandria database"}, "ground_state": {"method": "r²SCAN+rVV10", "program": "dft", "energy_above_hull_meV_per_atom": 9, "magnetic_order": "none"}, "notes_on_the_results": {"notes": ["Relaxing moves the nearest atoms: 4 Te by between 0.56 Å inwards and 0.10 Å outwards. The only distance that shortens by 0.4 Å or more, to under 3.6 Å, is Te–Te, from 3.98 to 2.84 Å.", "It has no moment in this cell, where both spins share an odd number of electrons equally, though a lone vacancy would have at least one unpaired. The crystal's gap in r²SCAN+rVV10 is 0.86 eV, and the vacancy leaves 1.0 holes in the valence band or near it. Electrons or holes crowd the band of so small a cell, and an estimate of that, 0.05 eV, has been taken off the energy.", "A learned potential (PET-OMat) gave DFT its first guess. It also pushed the atoms around this vacancy to look for other minima, and the lowest that it reached in that way led DFT to the form that counts. Such a search can miss a still lower one. From the undistorted crystal, DFT reached the same energy. Seven further starting structures for DFT had a new bond between two of the vacancy's anions, or one anion moved into the empty site. Those gave no clearly lower form. Also relaxed: the same site from its first guess, 0.39 eV higher (its largest move is Te's 0.42 Å); the same site from a starting structure with bonded anions, 0.43 eV higher (its largest move is Te's 0.80 Å and its shortest new contact is Te–Te at 2.89 Å)."]}, "run_times": {"this_property": ["The learned potential PET-OMat, relaxations of a supercell with a vacancy (89 atoms, 1 defect position): 56 s on 16 vCPUs (Intel Xeon).", "r²SCAN+rVV10 relaxation in a fixed cell, 12 runs (4 k-points): from 43 s (89 atoms, 6 steps) to 6.2 min (89 atoms, 14 steps) on 16 vCPUs, summing to 34 min.", "r²SCAN+rVV10 single point, 23 runs: from 29 s (18 atoms, 135 k-points) to 3.5 min (89 atoms, 4 k-points, spin-polarised) on 16 vCPUs, summing to 41 min.", "Together these used 20 vCPU-hours.", "Its runs, timed or not, include those on the perfect crystal, but not any shared ones behind its element's energy."]}}